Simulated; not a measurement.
{"formula": "Zr6CO2", "space_group": "P-31m", "property": "orbital make-up of the electronic states", "method": {"name": "r²SCAN, with Löwdin's projections of the states", "program": "our DFT code", "known_error": "In our tests on 61 crystals, our DFT code and VASP agreed within 0.05 eV on a centre and 1 point on a share nine times in ten, but another choice of orbitals often changes a share by 10 to 60% of itself, and typically moves a centre by 0.1 eV, or by 0.3 for an early metal's d and 0.7 for a metal's p."}, "notes": ["Our DFT code projects the states on free atoms' orbitals, made orthogonal by Löwdin's method, and our own script averages over energy, so counts and shares are approximate.", "A shell's centre is the mean energy of the middle 80% of its filled states, over all its element's atoms, and its marks are the means around their 10% and 90% points. Its count includes its share of the bonds, so a formally empty shell has one too.", "What a shell has below the lowest energy that is counted, as in the 2s bands of N, O and F, is left out, so its count can be short.", "Energies are from the Fermi level, and states are counted down to −12 eV. A shell may have gaps between its marks, so its centre is a mean and needn't be a level. Weight in a distant band can pull a mark far out, and the centre too.", "Densities of states are of both spins, and are converged to about 5%, except beside narrow peaks and in dips. Those at the Fermi level are averaged over about 0.1 eV, so beside a steep edge they take in its tail.", "The rest of the states lies in shells that aren't named, such as most elements' outer s, or in no orbital, as between the atoms. Most metals' empty p shells aren't projected on, so their neighbours' counts and shares take in part of that weight."], "structure": {"cell": {"a": 5.683, "c": 5.229}, "sites": [["Zr", "6k", 0.33, 0, 0.2498], ["C", "1a", 0, 0, 0], ["O", "2d", "1/3", "2/3", 0.5]], "relaxed_in": "r²SCAN", "starting_structure": "a calculated one, made by putting other elements into a structure from the Materials Project or the Crystallography Open Database and relaxing it with the learned potential PET-OMat"}, "values": {"filled_shells": {"Zr 4d": {"electrons_per_atom": 2.9, "centre_eV": -1.78, "lower_mark_eV": -6.1, "upper_mark_eV": -0.2}, "C 2p": {"electrons_per_atom": 3.3, "centre_eV": -3.17, "lower_mark_eV": -3.6, "upper_mark_eV": -1.8}, "O 2p": {"electrons_per_atom": 4.9, "centre_eV": -6.66, "lower_mark_eV": -7.0, "upper_mark_eV": -5.3}}, "states_at_the_fermi_level_per_eV_per_atom": 0.82, "mean_states_per_eV_per_atom_in_ranges_from_the_fermi_level": {"−1.5 to 0 eV": 0.83, "−0.3 to 0 eV": 1.0, "0 to 0.3 eV": 0.58, "0 to 1.5 eV": 0.44}, "shares_at_the_fermi_level_percent": {"Zr 4d": 83, "C 2p": 3, "O 2p": 2, "the rest": 12}, "states_at_the_fermi_level_per_eV_per_atom_of_its_element": {"Zr 4d": 1.02, "C 2p": 0.23, "O 2p": 0.091}}, "ground_state": {"method": "r²SCAN", "program": "our DFT code", "energy_above_hull_meV_per_atom": 71, "magnetic_order": "none"}, "notes_on_the_results": {"notes": ["Within 1.5 eV of the Fermi level the density of states, per eV and atom and averaged over about 0.1 eV, is highest (1.15) at −0.35 eV. It stays above half of that from −1.33 to +0.13 eV. Within 1.5 eV of the Fermi level it is lowest (0.27) at +0.70 eV."]}, "run_times": {"this_property": ["Our DFT code, r²SCAN single point with density of states (9 atoms, 7×7×7 k-mesh, 2,548-point k-mesh for the density of states): 13 s on 16 vCPUs (AMD EPYC)."]}}